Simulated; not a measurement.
{"formula": "P4ON6", "space_group": "Pnnm", "property": "point defect", "of": {"defect": "Cl on O's site"}, "method": {"name": "DD-RSH-CAM supercell at one k-point, with the atoms held where r²SCAN left them after a search in PBEsol, and corrected for its size", "program": "VASP 6.6.1, with our DFT code for the band gap and the permittivities, and pydefect 0.10.1 for the correction", "known_error": "Seventeen donors' levels were 0.19 eV from measured ones on average, but the six deeper than 0.1 eV were 0.4 off and the worst 1.7."}, "notes": ["Charges from +1 to −1 were calculated, in a supercell of 88 atoms whose images lie 11.5 Å apart. There, at one mean-value k-point, away from Γ, VASP relaxed ten defect structures with PBEsol, and then, with r²SCAN, the best at each charge that the defect held. A relaxation stops, often at its first step in the second functional, once it is predicted to gain under 4 meV more in the first or 8 meV in the second, and that gain is counted. One that runs out of steps may have up to 50 meV left. The size correction (after Kumagai and Oba) uses a static permittivity of 6.0 to 7.6 by axis.", "Only the nearest neighbours are listed, so longer bonds may be left out.", "In our tests on nine oxides of Zn, Cd or main-group metals, DD-RSH-CAM's gap was always wider than the measured one, by 0.7 eV on average. So this gap may be too wide, and levels may lie nearer one edge or both than is given.", "The remaining notes are on the crystal's structure and ground state.", "The gap in r²SCAN is typically 20 to 30% too narrow, by our tests."], "values": {"host_band_gap_eV": 7.74, "stable_charges": [1, 0, -1], "transition_levels": [{"charges": "+1/0", "above_valence_band_eV": 3.63, "below_conduction_band_eV": 4.1}, {"charges": "0/-1", "above_valence_band_eV": 3.97, "below_conduction_band_eV": 3.76}]}, "structure": {"cell": {"a": 6.115, "b": 6.859, "c": 6.839}, "sites": [["P", "4e", 0, 0, 0.1859], ["P", "4g", 0.2057, 0.36, 0], ["O", "2c", 0, 0.5, 0], ["N", "4g", 0.1021, 0.137, 0], ["N", "8h", 0.1754, 0.8795, 0.2986]], "relaxed_in": "r²SCAN", "starting_structure": "a calculated one from the Materials Project"}, "ground_state": {"method": "r²SCAN", "program": "our DFT code", "energy_above_hull_meV_per_atom": 0, "magnetic_order": "none"}, "notes_on_the_results": {"notes": ["VASP then ran DD-RSH-CAM on three of the defect's structures and on the perfect cell, with the atoms held. Those are the states that were stable in r²SCAN or might become so, and the hybrid hasn't tested any other charge. The valence-band top is the perfect cell's highest level, moved by r²SCAN's step from its k-point to the true top, and the gap of 7.7 eV is DD-RSH-CAM's by our DFT code. DD-RSH-CAM's share of exact exchange falls from 100% at short range to 30% at long range, which is the inverse of the crystal's electronic permittivity, and is half way between at 0.4 Å.", "As the Fermi level rises through the gap, the defect's charge goes from +1 to 0, then −1. (+1/0) lies 3.63 eV above the valence-band top and 4.10 eV below the conduction-band bottom. (0/−1) lies 3.97 eV above the valence-band top and 3.76 eV below the conduction-band bottom.", "Counting from the valence-band top, the study from r²SCAN's energies, in HSE06's gap of 6.0 eV, has (+1/0) at 2.73 eV; (0/−1) at 2.92 eV. That puts (+1/0) 3.29 eV and (0/−1) 3.10 eV below HSE06's conduction-band bottom.", "At a charge of +1, it has 2 P at 2.19 Å, where O had 2 P at 1.58 Å, and lies 1.0 Å off the site. At a charge of 0, with one unpaired electron and 82% of the atoms' spin on one P and two N, it has 1 P at 1.93 Å, where O had 2 P at 1.58 Å (of which 1 P is now 2.92 Å away), and lies 0.5 Å off the site, and one P atom has moved 1.1 Å away from the defect's site. At a charge of −1, it has 1 P at 1.92 Å, where O had 2 P at 1.58 Å (of which 1 P is now 3.09 Å away), and one P atom has moved 1.5 Å away from the defect's site."]}, "run_times": {"this_property": ["Our DFT code, r²SCAN DFPT permittivity and Born charges with their ground state (22 atoms, 36 k-points, further k-points of its own for the field's response): 12 s on 16 vCPUs (AMD EPYC).", "Our DFT code, RPA@r²SCAN dielectric matrix at one q-point with its ground state (22 atoms, 2 k-points, 1,197 empty bands, 150 eV screening cutoff): 27 s on 16 vCPUs (AMD EPYC).", "Our DFT code, DD-RSH-CAM single point (22 atoms, 3×3×3 k-mesh): 41 s on 16 vCPUs (AMD EPYC).", "Our DFT code, DD-RSH-CAM's screened stand-in single point with band energies (22 atoms, 3×3×3 k-mesh, bands at 7 k-points): 1.7 min on 16 vCPUs (AMD EPYC).", "Our DFT code, r²SCAN single point (22 atoms, 36 k-points): 8 s on 4 vCPUs (AMD EPYC).", "Our DFT code, HSE06 single point with band energies (22 atoms, 3×3×3 k-mesh, bands at 7 k-points): 84 s on 16 vCPUs (AMD EPYC).", "Our DFT code, r²SCAN single point with band energies (22 atoms, 90 k-points, bands at 4 k-points): 13 s on 4 vCPUs (AMD EPYC).", "Our DFT code, r²SCAN DFPT Γ-point phonons, permittivity and Born charges with their ground state (22 atoms, 36 k-points, further k-points of its own for the field's response): 30 s on 16 vCPUs (AMD EPYC).", "pydefect, finite-size charge corrections, 10 runs: 2 to 3 s each on 4 vCPUs (AMD EPYC), summing to 21 s.", "Its runs, timed or not, include those on the perfect crystal, and the semilocal search for the defect's structures."]}}